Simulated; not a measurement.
{"formula": "YAg3Sc2S6", "space_group": "C2/m", "property": "lattice thermal conductivity", "of": {"temperature_K": 300}, "method": {"name": "harmonic phonons by finite displacements in r²SCAN", "program": "Our DFT code for the forces and phonopy 4.13 for the interpolation, with our own scripts for the force constants and sums", "known_error": "In our tests of r²SCAN, 11 of 136 crystals with a measured structure had an imaginary mode, and in 7 crystals whose lowest mode was at 20i to 73i cm⁻¹, VASP's lay within 9 cm⁻¹ of it."}, "notes": ["The remaining notes are on the crystal's structure and ground state.", "r²SCAN puts Cu's and Ag's filled d levels too high, so such a compound's gap is typically 0.6 to 1.1 eV too narrow, and can close."], "caution": "Some of these results are doubtful; see the notes after them.", "values": {"conductivity_W_per_m_K": null}, "structure": {"cell": {"a": 15.449, "b": 3.847, "c": 9.164, "beta": 107.83}, "sites": [["Ag", "2a", 0, 0, 0], ["Ag", "4i", 0.3257, 0, 0.5852], ["Y", "2c", 0, 0, 0.5], ["Sc", "4i", 0.3317, 0, 0.1579], ["S", "4i", 0.1603, 0, 0.0236], ["S", "4i", 0.1827, 0, 0.652], ["S", "4i", 0.4934, 0, 0.7072]], "relaxed_in": "r²SCAN", "starting_structure": "a calculated one from the Alexandria database"}, "ground_state": {"method": "r²SCAN", "program": "our DFT code", "energy_above_hull_meV_per_atom": 31, "magnetic_order": "none"}, "notes_on_the_results": {"notes": ["No conductivity was calculated, since the Boltzmann equation needs every phonon to be real.", "There are imaginary modes at 6 of the 6 wavevectors that were calculated. The lowest calculated mode is 28i cm⁻¹ at Γ. It has 75% of its kinetic energy on Ag and 14% on S, and moves the atoms mostly along c. Ag moves furthest. So the crystal would distort at 0 K, unless zero-point motion prevents it. Heat can make such a structure stable, which harmonic phonons can't show."]}, "run_times": {"this_property": ["Our DFT code, r²SCAN single point, 106 runs: from 11 s (12 atoms, 112 k-points) to 30 s (24 atoms, 56 k-points) on 16 vCPUs (AMD EPYC), summing to 36 min.", "Our DFT code, r²SCAN DFPT permittivity and Born charges with their ground state (12 atoms, 60 k-points, further k-points of its own for the field's response): 31 s on 16 vCPUs (AMD EPYC).", "phonopy, phonon spectrum and thermal properties from given force constants (12 atoms): 5 s on 4 vCPUs (AMD EPYC).", "phonopy, phonon density of states from given force constants (12 atoms): 3 s on 4 vCPUs (AMD EPYC).", "Together these used 9.6 vCPU-hours."]}}